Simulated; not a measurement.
{"film": "amorphous In–Ga–Zn oxide (In:Ga:Zn = 1:1:2)", "defect": "one added F", "series": "Added F atoms in amorphous In–Ga–Zn oxide (In:Ga:Zn = 1:1:2), from site to site", "method": "Plane-wave PAW DFT in our DFT code, at the one k-point (¼, ¼, ¼) and at the film's own fixed lattice. r²SCAN found the structures, with the middle of a smooth cutoff at 330 eV in the searches and then at 540 eV. HSE06, DD-PBE0 and HISS are single points at those structures, at 510 eV. DD-PBE0 has 1/ε∞ = 0.28 of exact exchange, by the film's calculated ε∞, and HISS is a double range-separated hybrid. An even number of electrons was relaxed without spin, and then tested for a lower magnetic state in r²SCAN, but not in the hybrids. \"HSE06, relaxed\" is no single point, but has each structure converged again in HSE06. At each charge DFT relaxed starting structures about the site. Where a first round of those gave a form of the wanted sort, with an even number of electrons, a learned potential proposed more. The lowest form of that sort was taken, which needn't be the lowest in the cell. Where hops were searched, it then settled, step by step, into any lower minimum that it reaches with its charge kept, either over less than 0.2 eV or, if that minimum is no hop away, by a way no higher than its lowest hop. The film wasn't annealed about it. Only the ion F⁻ was searched, between the film's atoms or in the place of an O that it pushes out. The first starts lay within about 3.5 Å of the chosen O, and were followed wherever they relaxed to. A formation energy has the Fermi level at the same method's conduction edge, counts F from ½F₂ at rest, and has Kumagai and Oba's correction for a charge's images. The edges are from a 2×2×2 mesh through Γ. Electrons that spread over more than a quarter of the atoms are the band's, and give no value. Atoms' charges and spins, lengths and harmonic wavenumbers are r²SCAN's, the last with all but the defect's own atoms held. A free energy adds the ideal gases, those atoms' modes and an O₂'s spin states, less the chosen O's three modes for each O of the film that those atoms include or replace, and no other change in the film's vibrations or edges. To see whether the glass itself had relaxed, each of r²SCAN's forms was undone and relaxed, which can miss a gain. A form one hop away wasn't, and may include one. It's the end of a hop that was recorded, and others may end lower. In, Ga and Zn count as bonded to O, F or N within 2.65, 2.35 and 2.5 Å, and to Cl within 0.35 more. Two anions are bonded within 2.1 Å, or 2.3 with Cl. A metal's count of O leaves out an added O₂. Its bond to O is broken or made if it passes that length by 0.15 Å on both sides. Coordinates are in Å from the middle of the defect's anions, or from the O that has most of a lone hole, as are a form's distances to the chosen site and to other forms. The film's change leaves out any atom that is added or taken out, with its bonds.", "film's_making": "The film is modelled by 8 cubic, periodic and stoichiometric cells of 162 atoms, with no surface and no hydrogen of their own. A learned potential cooled each from a melt, at 30 K/ps from 1,900 to 700 K, at no pressure. Most compositions were cooled more slowly, but those like this one then tend to crystallise. r²SCAN relaxed the cells to zero pressure, though a cube keeps a shear stress of about 1 GPa, and aged them: it put a vacancy (neutral, and +2) or a proton at each O, or a hydride beside each metal atom, relaxed, undid that and relaxed again, and kept any form that was over 0.04 eV lower with no O–O or metal–metal bond. A wider search can still find lower ones. A sputtered or ALD film isn't made so, and its structure may differ.", "known_errors": "At 30 sites of ten such defects in three compositions, r²SCAN's search was repeated with up to twice the starts and other random shakes. Of their 55 forms, 51 kept their energy within 0.05 eV. The other four differed by 0.3 to 0.5 eV (20 to 35% of r²SCAN's mean gap), two each way, so a search can miss a lower form. In cells four times as large, relaxed again in r²SCAN at the lower cutoff and with no new search, 55 formation energies moved by 0.13 eV, and 39 levels by 0.12 (root mean squares; both about 9% of that gap). Those of charged added O, of two holes and of two trapped electrons moved by up to 0.5. At the same structures, 16 r²SCAN levels differed in VASP by 0.04 eV, and 47 formation energies by 0.08 (root mean squares; 3 and 6% of that gap).", "lab_check": "No energy or level of this defect in an amorphous film was compared with a measurement, so those and their trends with composition are unchecked. In crystals, the enthalpies of making ZnF₂ and GaF₃ from their metals' oxides and F₂, with O₂ given off, were compared with measured ones, at 298 K and with r²SCAN's harmonic modes. HSE06's were 2.5% off (0.05 eV for each F; a root mean square), within our bar of 0.2 eV, r²SCAN's and DD-PBE0's 3%, and HISS's 6%. HSE06's gap of amorphous InGaZnO₄ is 21% under measured ones, and DD-PBE0's and HISS's are 8 to 9% over.", "cell": {"atoms": "In18 Ga18 Zn36 O90", "side_Å": 12.61, "film's_density_g/cm³": 5.67}, "site": "cell 3, site 109, an O that was chosen at random, apart from its cell's others", "cell's_gap_eV": {"r²SCAN": 1.29, "HSE06": 2.4, "DD-PBE0": 3.38, "HISS": 3.33, "HSE06, relaxed": 2.46}, "calculated_static_permittivity_in_the_correction": 11.5, "charges": [{"charge": "−1", "starting_structures": "54", "it_is": "a fluoride ion", "its_anions": [{"atom": "F", "its_metals_(and_how_many_O_each_has)": "In at 2.14 Å (5 O), In at 2.22 Å (5 O), In at 2.36 Å (5 O), Zn at 2.42 Å (4 O)", "Bader_charge_e": -0.8}], "from_the_chosen_site_Å": 4.39, "film's_change": {"furthest_move": "O by 0.71 Å", "move_over_0.5_Å": "2 O, 1 In and 1 Zn", "bonds_broken": "1 In–O and 1 Zn–O", "bonds_made": "3 In–O and 1 Zn–O"}, "atoms_within_3.5_Å_xyz": "F 0.00 0.00 0.00; In -1.17 1.65 -0.68; In 0.77 -1.18 -1.71; In 1.75 -0.16 1.57; Zn -1.98 -1.38 0.14; O 2.01 1.54 0.40; O -0.92 0.11 -2.41; O -2.44 0.53 0.72; O 0.00 -0.33 2.59; O -0.54 -2.50 -0.67; O 2.23 -1.44 -0.09; O 0.18 2.46 -2.10; In -1.92 0.30 2.84; O 2.43 0.01 -2.46", "its_own_atoms'_wavenumbers_cm⁻¹": [404, 342, 250], "formation_energy_eV": {"r²SCAN": -2.71, "HSE06": -2.64, "DD-PBE0": -3.13, "HISS": -3.35, "HSE06, relaxed": -2.67}, "of_which_the_images'_correction_in_r²SCAN_eV": 0.1, "to_add_for_a_free_energy_eV": {"against": "1 bar of F₂", "100 °C": 0.34}}], "notes": ["At charge −1, this is the form into which it settled while its hops were searched, 0.03 eV under the first search's lowest in r²SCAN."], "note_on_the_runs": "A run of rough relaxations has up to four, with the time of all and the steps of the longest.", "run_times": ["rough r²SCAN relaxations of a search, in our DFT code, 17 runs (162 to 163 atoms): 66 to 1,750 s each on 4 vCPUs (AMD EPYC, Intel Xeon).", "relaxations with a learned potential, and not DFT (163 atoms): 7 s on one shared H100.", "r²SCAN relaxation and single point, in our DFT code, 3 runs (162 to 163 atoms): 149 to 327 s each on 8 vCPUs (AMD EPYC, Intel Xeon).", "single points in HSE06, DD-PBE0, HISS, with the search for lower states, in our DFT code (163 atoms): 42 s on one H100.", "HSE06 relaxation and single point, in our DFT code (163 atoms): 29 s on one H100.", "r²SCAN force constants by finite differences, in our DFT code, 3 runs (162 to 163 atoms): 155 to 243 s each on 8 vCPUs (AMD EPYC).", "the molecule F₂ in each method, with its modes, in our DFT code (2 atoms): 385 s on 8 vCPUs (Intel Xeon).", "single points in HSE06, DD-PBE0, HISS, with the search for lower states, in our DFT code (163 atoms): 1,147 s on 16 vCPUs (Intel Xeon).", "HSE06 relaxation and single point, in our DFT code (163 atoms): 509 s on 16 vCPUs (AMD EPYC).", "rough r²SCAN relaxations of a search, in our DFT code (162 atoms): 47 s on 8 vCPUs (AMD EPYC).", "single points in HSE06, DD-PBE0, HISS, with the search for lower states, in our DFT code (162 atoms): 48 s on one H200.", "HSE06 relaxation and single point, in our DFT code (162 atoms): 26 s on one H200.", "single points in r²SCAN, HSE06, DD-PBE0, HISS, with the search for lower states, in our DFT code (162 atoms): 102 s on one H200.", "single points in HSE06, with the search for lower states, in our DFT code (162 atoms): 33 s on one H200."]}